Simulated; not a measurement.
{"formula": "Zr5AgSn3", "space_group": "P6_3/mcm", "property": "phonon spectrum", "method": {"name": "harmonic phonons by finite displacements in r²SCAN", "program": "The DFT code for the forces and phonopy 4.13 for the interpolation, with our own scripts for the force constants and sums", "known_error": "In our tests on crystals that r²SCAN makes metals without moments, the entropy at 298 K was typically 2% from the measured one and at worst 13% too low (13 crystals), the highest optical frequency at Γ, without any longitudinal shift, typically 4% and at worst 14% (14), and the zone's boundary wasn't tested."}, "notes": ["The force constants are from frozen waves at 4 distinct wavevectors, on a superlattice that is at least 11 Å across. The softest waves were calculated again with more k-points.", "The electrons are smeared by 0.15 eV, which weakens any anomaly that comes from the Fermi surface.", "The sums over the modes are given whether or not the crystal survives to each temperature, and leave out anharmonicity, thermal expansion and the electrons' part.", "The k-points can move a metal's low modes far: in our tests a denser mesh raised one by half in one metal, and made a large imaginary one real in another.", "An instability that the Fermi surface causes between the calculated wavevectors could be missed, as could a weak one to a uniform strain.", "The Debye temperature is that of a Debye spectrum with the same mean frequency, and can lie far from the usual one, which rests on the sound waves.", "The dispersion's lines are in the reciprocal axes of the conventional cell, and run from Γ up to the wave that doubles the primitive cell. A point with * is interpolated, which is least sure for the lowest branches, and can make a real mode imaginary.", "The values leave out spin–orbit coupling."], "values": {"has_imaginary_modes": false, "highest_frequency_cm-1": 237, "optical_frequencies_at_gamma_cm-1": [48, 48, 63, 63, 72, 72, 72, 77, 83, 86, 86, 93, 101, 105, 106, 106, 118, 118, 121, 121, 129, 132, 142, 153, 153, 159, 159, 160, 160, 170, 170, 170, 172, 172, 172, 173, 173, 177, 177, 183, 188, 189, 189, 193, 193, 197, 199, 199, 206, 233, 237], "frequencies_at_zone_boundary_cm-1": {"M": [22, 38, 46, 50, 51, 55, 58, 60, 71, 77, 78, 80, 83, 88, 99, 100, 104, 106, 109, 115, 125, 129, 130, 135, 137, 139, 150, 152, 152, 153, 157, 157, 160, 162, 169, 170, 171, 172, 174, 176, 177, 182, 185, 186, 189, 190, 192, 195, 196, 198, 200, 202, 236, 237], "L": [34, 34, 54, 54, 61, 61, 87, 87, 92, 92, 100, 100, 107, 107, 111, 111, 114, 114, 120, 120, 123, 123, 129, 129, 135, 135, 140, 140, 142, 142, 154, 154, 158, 158, 160, 160, 161, 161, 164, 164, 165, 165, 184, 184, 185, 185, 193, 193, 196, 196, 202, 202, 202, 202], "A": [58, 58, 60, 60, 60, 60, 69, 69, 69, 69, 98, 98, 111, 111, 111, 111, 111, 111, 120, 120, 128, 128, 128, 128, 137, 137, 142, 142, 142, 142, 156, 156, 158, 158, 158, 158, 164, 164, 169, 169, 169, 169, 182, 182, 182, 182, 197, 197, 199, 199, 199, 199, 203, 203]}, "dispersion_cm-1": {"(ζ, 0, 0)": {"ζ = 0": [0, 0, 0, 48, 48, 63, 63, 72, 72, 72, 77, 83, 86, 86, 93, 101, 105, 105, 105, 118, 118, 121, 121, 129, 132, 142, 153, 153, 159, 159, 160, 160, 170, 170, 170, 172, 172, 172, 173, 173, 177, 177, 183, 188, 189, 189, 193, 193, 197, 199, 199, 206, 233, 237], "ζ = 1/4*": [27, 31, 43, 46, 48, 55, 57, 59, 68, 70, 80, 83, 85, 92, 94, 103, 105, 106, 108, 114, 120, 124, 131, 133, 136, 140, 150, 154, 155, 157, 159, 161, 161, 164, 171, 171, 172, 173, 174, 175, 176, 177, 185, 188, 189, 190, 191, 194, 197, 198, 201, 204, 235, 237], "ζ = 1/2": [22, 38, 46, 50, 51, 55, 58, 60, 71, 77, 78, 80, 83, 88, 99, 100, 104, 106, 109, 115, 125, 129, 130, 135, 137, 139, 150, 152, 152, 153, 157, 157, 160, 162, 169, 170, 171, 172, 174, 176, 177, 182, 185, 186, 189, 190, 192, 195, 196, 198, 200, 202, 236, 237]}, "(ζ, ζ, 0)": {"ζ = 0": [0, 0, 0, 48, 48, 63, 63, 72, 72, 72, 77, 83, 86, 86, 93, 101, 105, 105, 105, 118, 118, 121, 121, 129, 132, 142, 153, 153, 159, 159, 160, 160, 170, 170, 170, 172, 172, 172, 173, 173, 177, 177, 183, 188, 189, 189, 193, 193, 197, 199, 199, 206, 233, 237], "ζ = 1/3*": [36, 36, 43, 43, 47, 57, 62, 62, 73, 73, 75, 79, 90, 96, 96, 99, 102, 102, 115, 115, 122, 128, 133, 133, 136, 136, 150, 151, 155, 156, 156, 157, 157, 160, 169, 171, 171, 173, 173, 180, 180, 181, 184, 184, 187, 189, 191, 193, 198, 198, 202, 202, 237, 237], "ζ = 1/2": [22, 38, 46, 50, 51, 55, 58, 60, 71, 77, 78, 80, 83, 88, 99, 100, 104, 106, 109, 115, 125, 129, 130, 135, 137, 139, 150, 152, 152, 153, 157, 157, 160, 162, 169, 170, 171, 172, 174, 176, 177, 182, 185, 186, 189, 190, 192, 195, 196, 198, 200, 202, 236, 237]}, "(0, 0, ζ)": {"ζ = 0": [0, 0, 0, 48, 48, 63, 63, 72, 72, 72, 77, 83, 86, 86, 93, 101, 105, 105, 105, 118, 118, 121, 121, 129, 132, 142, 153, 153, 159, 159, 160, 160, 170, 170, 170, 172, 172, 172, 173, 173, 177, 177, 183, 188, 189, 189, 193, 193, 197, 199, 199, 206, 233, 237], "ζ = 1/4*": [35, 35, 57, 57, 61, 61, 63, 66, 72, 81, 81, 91, 96, 96, 100, 101, 104, 104, 104, 122, 122, 123, 123, 126, 132, 144, 149, 149, 155, 156, 156, 160, 160, 162, 164, 164, 171, 171, 173, 173, 177, 177, 181, 183, 183, 191, 196, 196, 199, 200, 200, 204, 211, 218], "ζ = 1/2": [58, 58, 60, 60, 60, 60, 69, 69, 69, 69, 98, 98, 111, 111, 111, 111, 111, 111, 120, 120, 128, 128, 128, 128, 137, 137, 142, 142, 142, 142, 156, 156, 158, 158, 158, 158, 164, 164, 169, 169, 169, 169, 182, 182, 182, 182, 197, 197, 199, 199, 199, 199, 203, 203]}}, "density_of_states": {"bin_width_cm-1": 20, "percent_of_modes": [0, 2, 7, 7, 10, 10, 10, 15, 16, 14, 6, 2]}, "mean_frequency_cm-1": 136, "mean_frequency_by_element_cm-1": {"Zr": 148, "Ag": 92, "Sn": 131}, "debye_temperature_of_the_mean_frequency_K": 261, "widest_gap_cm-1": 0, "zero_point_energy_meV_per_atom": 25.3, "vibrational_free_energy_meV_per_atom": {"50 K": 24, "100 K": 19, "200 K": -4, "298 K": -38, "600 K": -187, "1000 K": -445}, "vibrational_entropy_J_per_K_mol_atoms": {"50 K": 4.9, "100 K": 14.4, "200 K": 28.9, "298 K": 38.3, "600 K": 55.3, "1000 K": 68.0}, "isochoric_heat_capacity_J_per_K_mol_atoms": {"50 K": 9.2, "100 K": 18.0, "200 K": 22.8, "298 K": 24.0, "600 K": 24.7, "1000 K": 24.9}, "isochoric_specific_heat_at_298_K_J_per_g_K": 0.234, "mean_on_site_force_constant_N_per_m": {"Zr": 129, "Ag": 65, "Sn": 136}, "rms_displacement_along_one_axis_at_298_K_Å": {"Zr": 0.089, "Ag": 0.132, "Sn": 0.085}, "rms_displacement_along_one_axis_at_0_K_Å": {"Zr": 0.039, "Ag": 0.047, "Sn": 0.036}, "rms_displacement_by_axis_at_298_K_Å": {"Zr": {"c": 0.09, "perpendicular to c": 0.088}, "Ag": {"c": 0.11, "perpendicular to c": 0.141}, "Sn": {"c": 0.088, "perpendicular to c": 0.083}}}, "structure": {"cell": {"a": 8.735, "c": 5.925}, "sites": [["Zr", "4d", "1/3", "2/3", 0], ["Zr", "6g", 0.2843, 0, 0.25], ["Ag", "2b", 0, 0, 0], ["Sn", "6g", 0.6235, 0, 0.25]], "relaxed_in": "r²SCAN", "starting_structure": "a calculated one from the Materials Cloud three-dimensional crystals database, as copied in the data set Massive Atomic Diversity"}, "ground_state": {"method": "r²SCAN", "program": "dft", "energy_above_hull_meV_per_atom": 13, "magnetic_order": "none"}, "notes_on_the_results": {"notes": ["The zone's boundary is listed only where a wave doubles the cell. The softest mode there has 40% of its kinetic energy on Zr, 37% on Ag and 23% on Sn, and moves the atoms mostly perpendicular to c. Ag moves furthest.", "The spectrum has no gap wider than 6 cm⁻¹."]}, "run_times": {"this_property": ["r²SCAN single point, 41 runs: from 21 s (18 atoms, 360 k-points) to 14 min (36 atoms, 384 k-points) on 16 vCPUs, summing to 2.4 h.", "phonopy, phonon spectrum and thermal properties from given force constants (18 atoms): 2 s on 4 vCPUs (AMD EPYC).", "phonopy, phonon density of states from given force constants (18 atoms): 1 s on 4 vCPUs (AMD EPYC).", "phonopy, phonon dispersion from given force constants (18 atoms): 2 s on 4 vCPUs (AMD EPYC).", "Together these used 38 vCPU-hours."]}}